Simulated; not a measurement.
{"formula": "C22H12N4", "space_group": "P-1", "property": "spin–orbit splittings at the band edges", "method": {"name": "r²SCAN with spin–orbit coupling", "program": "dft", "known_error": "In our tests on 11 semiconductors with no atom heavier than tellurium, r²SCAN's split-off energies were typically 5% under the measured ones (in Carrier and Wei, arXiv:cond-mat/0403409), while its gaps are usually too narrow, and its spin splittings have had only one test against measurement (Sakano et al., arXiv:1205.3005)."}, "notes": ["The bands, and so the gap, were made self-consistent with spin–orbit coupling, with no atom moved.", "The crystal has an inversion, which with time reversal keeps every level twofold, so no band's spins are split.", "Coordinates of k are in the reciprocal axes of the conventional cell."], "caution": "The crystal's structure or ground state is in some doubt; see the notes after the results.", "structure": {"cell": {"a": 7.247, "b": 7.76, "c": 8.064, "alpha": 84.72, "beta": 79.99, "gamma": 61.5}, "sites": [["C", "2i", 0.0041, 0.446, 0.4311], ["C", "2i", 0.0379, 0.715, 0.5348], ["C", "2i", 0.0518, 0.5041, 0.2647], ["C", "2i", 0.085, 0.7674, 0.372], ["C", "2i", 0.0907, 0.6618, 0.2362], ["C", "2i", 0.3049, 0.9452, 0.9512], ["C", "2i", 0.386, 0.8386, 0.7994], ["C", "2i", 0.3908, 0.6535, 0.8077], ["C", "2i", 0.4392, 0.1051, 0.6504], ["C", "2i", 0.4461, 0.9171, 0.6507], ["C", "2i", 0.4893, 0.1855, 0.505], ["H", "2i", 0.0312, 0.7954, 0.6406], ["H", "2i", 0.0577, 0.4215, 0.1607], ["H", "2i", 0.1208, 0.8886, 0.3461], ["H", "2i", 0.1281, 0.7045, 0.1084], ["H", "2i", 0.3935, 0.1835, 0.7671], ["H", "2i", 0.4832, 0.3277, 0.5062], ["N", "2i", 0.2327, 0.0353, 0.0741], ["N", "2i", 0.3911, 0.5035, 0.8181]], "relaxed_in": "r²SCAN+rVV10", "starting_structure": "a measured one from the Crystallography Open Database"}, "values": {"r²SCAN_gap_without_the_coupling_eV": 0.57, "r²SCAN_gap_with_the_coupling_eV": 0.57, "valence_top_at": "zone-boundary point k = (0.5, 0, 0)", "conduction_bottom_at": "zone-boundary point k = (0.5, 0.5, 0)", "valence_spin_splitting_meV": 0, "valence_spin_splitting_coefficient_α_eV_Å": 0, "conduction_spin_splitting_meV": 0, "conduction_spin_splitting_coefficient_α_eV_Å": 0}, "ground_state": {"method": "r²SCAN+rVV10", "program": "dft", "energy_above_hull_meV_per_atom": 319, "magnetic_order": "none"}, "notes_on_the_results": {"notes": ["Without the coupling, neither edge is a threefold level that lies clear of the other bands, so no split-off energy is given.", "The remaining notes are on the crystal's structure and ground state.", "In our tests on crystals of molecules, so narrow a gap in r²SCAN+rVV10 was typically 25 to 40% narrower than HSE06's, which may itself be too narrow."]}, "run_times": {"this_property": ["r²SCAN single point, 2 runs (38 atoms): 5 s (36 k-points) and 9 s (120 k-points) on 16 vCPUs (AMD EPYC).", "r²SCAN single point with band energies, 2 runs (38 atoms, 64 k-points): 13 s (bands at 30 k-points) and 20 s (bands at 204 k-points) on 16 vCPUs (AMD EPYC).", "r²SCAN+SOC single point with band energies (38 atoms, 48 k-points, with a search for the band edges over many further k-points): 17 s on 16 vCPUs (AMD EPYC).", "Together these used 17 vCPU-minutes."]}}